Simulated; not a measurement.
{"material": "A free film of monoclinic (P2₁/c) ZrO2 with (110) faces, 8 layers of cations thick, at its crystal's own lattice, with 1 × (NH3 taken up) on each face of the cell", "series": ["A free film of monoclinic (P2₁/c) ZrO2 with (110) faces, 8 layers of cations thick, at its crystal's own lattice, with both faces ended alike. What changes is the ending.", "A free film of a compound in the phase monoclinic (P2₁/c) with (110) faces, 8 layers of cations thick, at its crystal's own lattice, with 1 × (NH3 taken up) on each face of the cell. What changes is the compound.", "A free film of ZrO2 with faces that come from the fluorite cube's {110}, 8 layers of cations thick, at its crystal's own lattice, with 1 × (NH3 taken up) on each face of the cell. What changes is the phase and its face.", "A free film of monoclinic (P2₁/c) ZrO2 with (110) faces, 8 layers of cations thick, at its crystal's own lattice, with n × (NH3 taken up) on each face of the cell. What changes is the number n."], "method": "Plane-wave PAW DFT in VASP 6.6.1, with static nuclei and a 600 eV cutoff, on a neutral periodic film of Zr16O32H6N2 with 14 Å of vacuum and a dipole correction. It was cut from the crystal's r²SCAN+rVV10 structure (indexed on a cell of 5.130, 5.234 and 5.291 Å at 90.0°, 99.1° and 90.0°), with a face of 5.291 × 7.328 Å at 96.4°. Energies are on a 2×1 k-mesh that is shifted off Γ. Levels are on a 2×2 one with Γ, which can miss a band's edge, and so are HSE06's energies, as differences from r²SCAN+rVV10's. One-shot HSE06 is HSE06's energy and levels on r²SCAN+rVV10's orbitals, without self-consistency. There is no vibrational energy, substrate or electrode. The learned potential PET-MAD, with an electrostatic term of ours, relaxed 573 arrangements of a face on 1 cut of the crystal, with the inside held, and then 43 whole films. With its steps, r²SCAN+rVV10 relaxed 4 structures, and this is the lowest that keeps the phase. The others ended +0.42, +0.52 and +0.61 eV from it. No larger cell was searched, and no other phase unless the film fell into it. Every atom was free, with no symmetry. The other functionals' values are single points on that structure and on its crystal's. By our own marks, a film keeps its phase if at most a twentieth of its middle layers' bonds break, as few are new, and as vectors they lie within 0.42 Å of the crystal's on average. A bond that moves by over 1.2 Å counts as broken.", "known_errors": ["r²SCAN+rVV10's adsorption energies of water, with no vibrations, against 10 heats measured on oxides' powders: 39% off on average (our mark is 25%), and 10 are too large in size; the changes between them are 59% off (mark 50%), and 26 of 33 go the right way. This missed our marks.", "r²SCAN+rVV10's adsorption energies of water and ammonia, with no vibrations, against 6 from thermal desorption off single faces of TiO2 and MgO: 24% off on average (our mark is 25%), and 5 are too large in size; the changes between them are 40% off (mark 50%), and 6 of 6 go the right way. This met our marks.", "r²SCAN+rVV10's surface energies with water, against 7 measured on powders: 62% off on average (our mark is 25%), and 0 are too large in size; the changes between them are 92% off (mark 50%), and 13 of 17 go the right way. This missed our marks.", "The crystals' ionisation energies in HSE06, one-shot or self-consistent, against 9 from photoemission on oxides and GaN: 7% off on average (our mark is 10%), and 3 are too large in size; the changes between them are 71% off (mark 50%), and 24 of 27 go the right way. This missed our marks.", "A search with twice the effort, from another seed, found a lower form, by over 0.02 J/m², in 3 of 34 films with an ending or moved ions that keep their phase. The largest gain was 0.09 J/m², or 8% of their mean surface energy.", "The records give the forms so found, but a film with no such start may have missed as much.", "With hydrogen on the faces, the levels depend on which of several nearly tied arrangements is lowest. In 33 of our first 94 watered films with several forms, those within 0.1 eV of each other differed by over 0.5 eV in the vacuum's step, and by up to 1.9 eV, or 30% of an ionisation energy.", "In PBEsol, Quantum ESPRESSO's energies for each area differ from VASP's by 1.1% on average, in 82 of our bare films.", "On average over the 319 of our bare ZrO2 films that had both, one-shot HSE06 differs from self-consistent HSE06 by 0.2% in the energy for each area, +0.05 eV (+0.6%) in the ionisation energy and +0.12 eV (+2.4%) in the gap."], "thickness_at_the_crystal's_density_nm": 1.46, "r²SCAN+rVV10_phase": "Of the 78 bonds that its middle has as cut, it has broken 0, and it has made 0 new. As vectors they lie 0.09 Å from the crystal's. The coordination there is 6.7. So it keeps its phase.", "energies": {"about": "The film's energy over that of its crystal and the gases, for the area of its two faces, so it's their mean. The cell takes up 2 NH3, as free molecules at 0 K.", "surface_energy_J_per_m2": {"r²SCAN+rVV10": 1.085, "r²SCAN": 0.929, "PBEsol": 0.796, "LDA": 0.84, "one-shot HSE06": 0.862, "spread_as_percent_of_the_main_value": 27}, "the_compound's_usual_phase": "monoclinic (P2₁/c)", "the_film's_energy_over_that_phase's_crystal_and_the_gases_meV_per_cation": {"r²SCAN+rVV10": 326.1, "r²SCAN": 279.3, "PBEsol": 239.3, "LDA": 252.4, "one-shot HSE06": 259.1}, "coverage": "2.59 × (NH3 taken up) per nm²", "energy_of_the_change_from_the_bare_film_eV": {"for": "each (NH3 taken up)", "r²SCAN+rVV10": -1.508, "r²SCAN": -1.354, "PBEsol": -1.387, "LDA": -1.741, "one-shot HSE06": -1.228, "methods_agree_on_the_sign": "yes"}}, "r²SCAN+rVV10_stress": {"about": "The film's stress beyond its crystal's, as the mean of its two faces. It's positive where a face would shrink, and x is along the cell's first axis.", "surface_stress_N_per_m": {"xx": -2.43, "yy": 0.67, "xy": -0.02}}, "levels_eV": {"the_top's_vacuum_over_the_bottom's": {"r²SCAN+rVV10": 0.0, "r²SCAN": 0.0, "PBEsol": 0.0, "LDA": 0.0}, "about_the_edges": "Against the vacuum beside each face. The film's own edges are its last filled and first empty levels, wherever in the film they lie. The crystal's edges are those of the bulk, placed by the mean potential at the middle layers' cations, so they leave out surface states and confinement.", "the_film's_own_edges": {"r²SCAN+rVV10": {"top": {"ionisation_energy": 4.85, "electron_affinity": 0.63}, "bottom": {"ionisation_energy": 4.84, "electron_affinity": 0.62}, "gap": 4.22}, "one-shot HSE06": {"top": {"ionisation_energy": 5.59, "electron_affinity": 0.5}, "bottom": {"ionisation_energy": 5.59, "electron_affinity": 0.5}, "gap": 5.09}}, "the_crystal's_edges": {"r²SCAN+rVV10": {"top": {"ionisation_energy": 4.88, "electron_affinity": 0.73}, "bottom": {"ionisation_energy": 4.87, "electron_affinity": 0.73}, "gap": 4.15}, "one-shot HSE06": {"top": {"ionisation_energy": 5.61, "electron_affinity": 0.29}, "bottom": {"ionisation_energy": 5.6, "electron_affinity": 0.29}, "gap": 5.31}}, "change_in_the_crystal's_ionisation_energy_from_the_bare_film_as_the_faces'_mean": {"r²SCAN+rVV10": -1.21, "one-shot HSE06": -1.21, "methods_agree_on_the_sign": "yes"}}, "r²SCAN+rVV10_structure": {"about": "Coordinations are Hoppe's effective ones, with their weighted bond lengths. An anion's charge is Bader's, with its hydrogens'. A face's anions are those down to 1.2 Å under its outer layer of cations.", "space_group_within_0.05_A": "P-1", "its_cut_leaves_two_like_faces": true, "the_crystal": {"coordination": 6.7, "bond_A": 2.143, "bader_charge_e": 2.67, "anions": ["4 O on 3 cations at 2.10 Å, -1.31 e", "4 O on 4 cations at 2.21 Å, -1.36 e"]}, "layers_of_cations_from_the_top": {"coordination": [5.7, 6.5, 6.7, 6.7, 6.7, 6.7, 6.5, 5.7], "bond_A": [2.098, 2.139, 2.135, 2.141, 2.141, 2.135, 2.14, 2.098], "bader_charge_e": [2.6, 2.66, 2.67, 2.67, 2.67, 2.67, 2.66, 2.6]}, "spacings_between_them_A": [1.278, 2.272, 1.439, 2.186, 1.44, 2.27, 1.279], "their_changes_from_the_crystal's_percent": [-15.9, 7.2, -5.3, 3.1, -5.2, 7.1, -15.8], "each_face's_anions_and_any_foreign_ones_inside": {"top": ["1 NH3 on 1 cation at 2.37 Å, +0.05 e", "1 O on 2 cations at 2.02 Å, -1.28 e", "4 O on 3 cations at 2.12 Å, -1.32 e"], "bottom": ["1 NH3 on 1 cation at 2.37 Å, +0.05 e", "1 O on 2 cations at 2.02 Å, -1.28 e", "4 O on 3 cations at 2.12 Å, -1.32 e"]}, "cell_A": [[5.291, 0.0, 0.0], [-0.814, 7.283, 0.0], [0.0, 0.0, 31.7]], "fractional_positions": {"H": "0.2628 0.1415 0.7792; 0.4695 0.3070 0.7600; 0.4290 0.0978 0.7367; 0.6223 0.7007 0.2633; 0.5819 0.4917 0.2399; 0.7890 0.6572 0.2208", "N": "0.3398 0.1992 0.7524; 0.7117 0.5994 0.2476", "O": "0.9065 0.5263 0.7047; 0.3831 0.5215 0.7045; 0.4979 0.9218 0.7021; 0.0184 0.0011 0.6924; 0.7564 0.2467 0.6615; 0.2744 0.3153 0.6416; 0.9028 0.7329 0.6384; 0.4014 0.7300 0.6350; 0.4808 0.0319 0.5932; 0.9827 0.0425 0.5912; 0.6188 0.4355 0.5885; 0.1320 0.5208 0.5691; 0.8335 0.7599 0.5462; 0.3478 0.8497 0.5265; 0.9890 0.2408 0.5234; 0.4908 0.2490 0.5218; 0.5619 0.5490 0.4782; 0.0637 0.5572 0.4766; 0.7044 0.9484 0.4735; 0.2188 0.0381 0.4537; 0.9202 0.2773 0.4309; 0.4333 0.3628 0.4115; 0.0696 0.7557 0.4087; 0.5716 0.7663 0.4068; 0.6499 0.0683 0.3650; 0.1486 0.0655 0.3616; 0.7772 0.4827 0.3584; 0.2950 0.5516 0.3384; 0.0325 0.7972 0.3077; 0.5530 0.8767 0.2979; 0.6678 0.2769 0.2955; 0.1444 0.2719 0.2953", "Zr": "0.0960 0.2941 0.6954; 0.1792 0.7502 0.6884; 0.6266 0.4987 0.6540; 0.7010 0.9696 0.6491; 0.1733 0.7997 0.5827; 0.2626 0.2690 0.5770; 0.7104 0.0121 0.5374; 0.7934 0.4841 0.5315; 0.2594 0.3139 0.4684; 0.3421 0.7860 0.4626; 0.7901 0.5291 0.4229; 0.8786 0.9986 0.4172; 0.3503 0.8287 0.3509; 0.4244 0.2996 0.3460; 0.8719 0.0481 0.3116; 0.9549 0.5042 0.3046"}}, "run_times": ["a crystal's r²SCAN+rVV10 relaxation in VASP, with steps from PET-MAD (12 atoms): 274 s on 16 vCPUs (AMD EPYC).", "a search of the faces with the learned potential PET-MAD, 5 runs (48 to 56 atoms): 105 to 489 s each on 16 vCPUs (AMD EPYC, Intel Xeon).", "a film's r²SCAN+rVV10 relaxation in VASP, with steps from PET-MAD, 5 runs (48 to 56 atoms): 449 to 628 s each on 16 vCPUs (AMD EPYC).", "relaxations with the learned potential PET-MAD, 2 runs (48 to 56 atoms): 30 to 45 s each on 8 vCPUs (AMD EPYC).", "a film's single points in VASP, in r²SCAN+rVV10, r²SCAN, PBEsol and the LDA, with Bader's charges by critic2, 2 runs (48 to 56 atoms): 969 to 1,426 s each on 16 vCPUs (AMD EPYC, Intel Xeon).", "a film's one-shot HSE06 single point in VASP, after one in r²SCAN+rVV10, 2 runs (48 to 56 atoms): 578 to 1,029 s each on 16 vCPUs (Intel Xeon).", "a crystal's single points in VASP, in r²SCAN+rVV10, r²SCAN, PBEsol and the LDA, with Bader's charges by critic2 (12 atoms): 163 s on 8 vCPUs (Intel Xeon).", "a crystal's one-shot HSE06 single point in VASP, after one in r²SCAN+rVV10, 2 runs (12 atoms): 160 to 197 s each on 8 vCPUs (AMD EPYC, Intel Xeon).", "a crystal's single points in VASP, in r²SCAN+rVV10, r²SCAN, PBEsol and the LDA, with Bader's charges by critic2 (12 atoms): 179 s on 16 vCPUs (AMD EPYC).", "a film's HSE06 single point in VASP, after one in r²SCAN+rVV10 (48 atoms): 4,874 s on 32 vCPUs (AMD EPYC).", "a crystal's HSE06 single point in VASP, after one in r²SCAN+rVV10 (12 atoms): 1,028 s on 32 vCPUs (AMD EPYC).", "a molecule's r²SCAN+rVV10 relaxation in VASP, and its single points in the other functionals (4 atoms): 344 s on 16 vCPUs (Intel Xeon)."]}